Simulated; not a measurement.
{"formula": "C14H30CoN2O16", "space_group": "P-1", "property": "surface energy and band edges", "of": {"face": "(1 1 -1)", "terminations": ["H (out of CH2), with H (out of H2O) at 0.12 Å, H (out of HO) at 0.59 Å, 2 H (out of CH3) at 0.76 Å, C at 0.96 Å, O at 1.06 Å, O (out of CO) at 1.24 Å, HN at 1.39 Å, CH4 (out of CH5O2) at 1.61 Å, CH3O2 (out of CH5O2) at 2.00 Å, HN at 2.24 Å, C (out of CO) at 2.46 Å and O at 2.57 Å beneath it as cut", "O (out of CO), with 2 H (out of CH5O2) at 0.35 Å, HO2 (out of CH5O2) at 0.74 Å, C (out of CO) at 1.22 Å, CH (out of CH3) at 1.63 Å, O (out of HO) at 1.80 Å, C2H at 2.00 Å, HO (out of H2O) at 2.22 Å, CH (out of CH2) at 2.38 Å and O at 2.60 Å beneath it as cut"]}, "method": {"name": "r²SCAN+U+rVV10 (U = 2.3 eV on Co) on a slab", "program": "dft"}, "notes": ["The cut isn't flat, but goes round some atoms.", "The cut breaks only hydrogen bonds, 8.8 H···O (1.57 to 1.91 Å) per nm², for the two new faces together.", "The slab's two sides differ, so its energy and stress are their means, and any pair of numbers is in the order of the terminations.", "With a U, the d or f electrons at a face may have several states, and no other was sought.", "The slab is bare and stoichiometric. A learned potential (PET-OMat) chose its cut.", "The remaining notes are on the crystal's structure and ground state.", "In our tests on oxides, the gap in r²SCAN with a U missed measured ones by 0.5 eV on average, and was about as often too wide as too narrow.", "r²SCAN+U+rVV10 can choose the wrong magnetic order, or give one to a crystal that really has none."], "caution": "Some of these results are doubtful; see the notes after them.", "values": {"mean_surface_energy_J_per_m2": null, "ionisation_energy_eV": null, "electron_affinity_eV": null}, "structure": {"cell": {"a": 6.631, "b": 8.567, "c": 9.851, "alpha": 103.53, "beta": 100.2, "gamma": 105.62}, "sites": [["N", "2i", 0.1739, 0.0521, 0.6289], ["H", "2i", -0.0082, 0.1915, 0.7241], ["H", "2i", -0.0126, 0.4636, 0.8991], ["H", "2i", 0.0806, 0.251, 0.5796], ["H", "2i", 0.1266, 0.9638, 0.6829], ["H", "2i", 0.2054, 0.2801, 0.9508], ["H", "2i", 0.2899, 0.8525, 0.0027], ["H", "2i", 0.219, 0.5483, 0.8875], ["H", "2i", 0.2714, 0.0786, 0.4425], ["H", "2i", 0.3148, 0.9056, 0.4978], ["H", "2i", 0.3524, 0.9946, 0.1574], ["H", "2i", 0.3299, 0.7651, 0.1964], ["H", "2i", 0.3264, 0.1384, 0.6897], ["H", "2i", 0.382, 0.5701, 0.4906], ["H", "2i", 0.3661, 0.6122, 0.2497], ["H", "2i", 0.3779, 0.2117, 0.0218], ["Co", "1a", 0, 0, 0], ["C", "2i", 0.0125, 0.1429, 0.6172], ["C", "2i", 0.055, 0.4152, 0.3795], ["C", "2i", 0.1249, 0.3201, 0.2576], ["C", "2i", 0.1627, 0.6235, 0.6162], ["C", "2i", 0.2008, 0.9745, 0.4839], ["C", "2i", 0.2141, 0.5396, 0.4949], ["C", "2i", 0.3452, 0.7503, 0.7392], ["O", "2i", 0.0228, 0.161, 0.2067], ["O", "2i", 0.1293, 0.451, 0.9108], ["O", "2i", 0.2318, 0.8976, 0.0828], ["O", "2i", 0.2408, 0.1752, 0.9472], ["O", "2i", 0.2772, 0.4002, 0.2171], ["O", "2i", 0.3599, 0.7311, 0.864], ["O", "2i", 0.4127, 0.7373, 0.2735], ["O", "2i", 0.4742, 0.8654, 0.7093]], "relaxed_in": "r²SCAN+U+rVV10 (U = 2.3 eV on Co)", "starting_structure": "a measured one from the Crystallography Open Database", "slab": {"atoms": 315, "thickness_A": 22.3, "surface_cell": {"a": 10.86, "b": 11.44, "gamma": 113.9}}}, "ground_state": {"method": "r²SCAN+U+rVV10", "program": "dft", "energy_above_hull_meV_per_atom": 98, "magnetic_order": "ferromagnetic", "kind_of_order_is_decided_in_this_method": false}, "notes_on_the_results": {"notes": ["Those differ slightly, which adds to the error of any difference between the runs, and can by itself fail a check.", "As cut, the slab seems to have an electric field inside, from a polar cut or from charge that passes between its sides, and it wasn't relaxed. Another termination of this face needn't have one. Such a field tilts a slab's levels, and makes its energy depend on its thickness. Its electrons may also have filled other orbitals than the crystal's, which can itself give a field. So its figures are unreliable, and none is given as a value.", "The remaining notes are on the crystal's structure and ground state.", "Its volume ends 5% smaller and its cell's b ends 6% shorter than in the measured structure from which it began. The calculation leaves out thermal and zero-point expansion.", "The lowest calculated mixture of competing phases rests on the fitted energy of Co, with which that metal's compounds are usually off by 0.1 eV for each of its atoms, and seldom by over 0.3. Alloys and other metal-rich compounds of Co are left out in r²SCAN+U+rVV10, and one of them might lower the mixture.", "The magnetic order is undecided, since the lowest states are too close to rank with confidence."], "on_the_method": {"known_error": "None applies, since it gives no value."}}, "run_times": {"this_property": ["The learned potential PET-OMat, first guess at the structure, which DFT may not use (63 atoms): 27 s on 4 vCPUs (AMD EPYC).", "The learned potential PET-OMat, screening and relaxations of candidate slabs, 8 runs: from 10 s (at most 96 atoms) to 43 min (at most 200 atoms, 12 faces) on 16 vCPUs (AMD EPYC), summing to 84 min.", "r²SCAN+U+rVV10 relaxation in a fixed cell, 3 runs (spin-polarised): from 2.0 min (126 atoms, 4 k-points, cell with vacuum, 8 steps) to 3.5 min (63 atoms, 36 k-points, 11 steps) on 16 vCPUs, summing to 8.2 min.", "r²SCAN+U+rVV10 single point, 17 runs (spin-polarised): from 20 s (63 atoms, 24 k-points) to 33 min (189 atoms, 35 k-points, cell with vacuum) on 16 vCPUs, summing to 2.0 h.", "r²SCAN+U+rVV10 single point, 3 runs (spin-polarised, cell with vacuum): from 20 min (189 atoms, 45 k-points) to 51 min (315 atoms, 25 k-points) on 32 vCPUs, summing to 1.9 h.", "r²SCAN+U+rVV10 single point with band energies, 3 runs (spin-polarised): from 15 s (63 atoms, 12 k-points, bands at 1 k-point) to 5.2 min (189 atoms, 9 k-points, bands at 17 k-points, cell with vacuum) on 16 vCPUs, summing to 5.7 min.", "HSE06 single point with band energies (63 atoms, 12 k-points, bands at 4 k-points, spin-polarised): 80 s on 16 vCPUs (AMD EPYC).", "HSE06 single point (126 atoms, 4 k-points, spin-polarised, cell with vacuum): 5.1 min on 16 vCPUs (AMD EPYC).", "r²SCAN+U+rVV10 single point, with its SCF unconverged (189 atoms, 6 k-points, spin-polarised, cell with vacuum): 42 min on 16 vCPUs (AMD EPYC).", "r²SCAN+U+rVV10 single point, with its SCF unconverged, 2 runs (189 atoms, 35 k-points, spin-polarised, cell with vacuum): 1.9 to 2.5 h each on 32 vCPUs (Intel Xeon).", "r²SCAN+U+rVV10 single point (189 atoms, 6 k-points, spin-polarised, cell with vacuum): 37 min on 32 vCPUs (AMD EPYC).", "r²SCAN+U+rVV10 single point, out of memory (189 atoms, 35 k-points, spin-polarised, cell with vacuum): 25 s on 32 vCPUs (AMD EPYC).", "Together these used 294 vCPU-hours.", "These runs were for 7 cuts of its faces together."]}}